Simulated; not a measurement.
{"fragment": "COOH", "formula": "CHO2", "covered_by": "tmm*, 3 in the cell, or 2.9 a nm²", "abbreviations": {"tmm": "trimethylenemethane, C4H6"}, "face": "Ru(0001)", "about": "Part of a network of reactions for the thermal atomic layer deposition of Ru on itself. The slab was cut from the crystal at rev-vdW-DF2's lattice (a = 2.711, c = 4.276 Å), and is 6.4 Å thick, with its lowest 50% of atoms held. In rev-vdW-DF2's tests of this slab with Cl, CO and an adatom, a finer k-mesh than the energies' moved an energy of adsorption by up to 0.01 eV (0.5%), a wider cell (where the site was the same) by 0.01 eV (0.6%), and more held layers by 0.07 eV (3.3%), where the percentages are of those energies' mean size.", "method": "Plane-wave PAW DFT in our DFT code. rev-vdW-DF2 made the structures and vibrations, from starts that learned potentials proposed, and r²SCAN+rVV10, optB88-vdW and RPBE are single points on those structures. optB88-vdW is close kin to rev-vdW-DF2, so their agreement shows little. RPBE has no dispersion, so it binds large fragments too weakly, to the slab and to each other. A star marks what is adsorbed. Energies are electronic, with no zero-point energy unless they say so. PET-MAD ran with D3 dispersion. The slab is Ru64, with its lowest 32 atoms held, in a cell of 1.02 nm² by 22.5 Å, with a dipole correction. Its k-mesh is 2×2 shifted for structures and 3×3 shifted for energies, which are extrapolated from a Gaussian smearing of 0.2 eV. Each energy had a search for lower electronic states. rev-vdW-DF2's also tested for a magnet, and the other methods have spin only where it found one. In a bond or a structure the slab's atoms are marked (s) and the layer's (l), and z is from the slab's highest atom under the layer alone. Atoms count as bonded within 1.22 times the sum of their covalent radii plus 0.1 Å, and hollows of different stacking aren't told apart. Wavenumbers are with the slab held still, so by the reduced mass the stretch of a bond to one of its atoms is too low, by up to about half where that atom is much the lighter. The layer is held still too, so the stretch of a heavy atom's bond to one of its light atoms can be several times too low. The layer's copies are spectators, and whatever the equation names is added to them. Every structure has that same count, which stay whole on the slab but are arranged anew, and its energy is taken against the layer alone, as its own search arranged it, which needn't be the lowest way. What is added can squeeze the spectators into the rest of a small cell, which can cost more than on a wide face at this coverage. Only a metal atom that is added, bare or in a complex, may bond to spectators, and not if one of its ligands is their like. Any other bond to one counts as another species, and so as another step. Whether such a layer would form, or last at a process's temperature, isn't tested here.", "the_layer_alone_in_rev-vdW-DF2": {"copies_by_their_bonds": {"C to 1 Ru (×3)": 2, "C to 1 Ru (×4)": 1}}, "known_errors": ["Against 9 binding energies of H, O and small molecules on Ru, Rh and Ir, derived from measurements, the mean absolute error was 0.33 eV (29% of the mean size) in rev-vdW-DF2, 0.49 (43%) in r²SCAN+rVV10, 0.33 (29%) in optB88-vdW and 0.29 (25%) in RPBE. In rev-vdW-DF2, all of them were too strong. RPBE's error is mostly that of NH₃ and two alkanes, which it binds too weakly or not at all. In rev-vdW-DF2, 7 differences between them of over 0.2 eV (0.61 on average) were 25% off, and 100% had the right sign. So rev-vdW-DF2 missed our pass mark (0.2 eV and 25%, with differences under 50% off and 85% right in sign). Trends between faces are barely tested. No measured case had a halogen, a precursor or a large ligand, or was on Mo or a compound.", "That check is of clean faces. Among spectators only two values were checked, water's binding among O on Ru and CO's barrier to burning among O on Rh (with 0.44 of a layer, against the measured 0.5), and the mean absolute error was 0.18 eV (20% of the mean size) in rev-vdW-DF2, 0.33 (37%) in r²SCAN+rVV10, 0.18 (21%) in optB88-vdW and 0.27 (30%) in RPBE. These are too few for a pass.", "A lower arrangement may exist. A fragment that is no step's reactant has seldom had such a start.", "Of 161 random states and tops on covered faces, a search twice as long from another seed found one lower by over 0.1 eV for 29 (18%), by 1.12 eV at most, and only a higher one for 25. It found one for 1 of the 2 that had none.", "In 14 random cases with no spin in the narrower cells, VASP's r²SCAN+rVV10 gave the saddles' heights over their two ends within 0.008 eV of this program's on average (1.0% of their mean size), and 0.04 eV at worst."], "search": "The learned potential PET-MAD relaxed 72 starts, and then 32 changes to the lowest. Some were set aside, as it bonded to a spectator (8 starts); a spectator broke up (2 starts). Another learned potential relaxed the lowest again. DFT relaxed 5 of the proposed structures.", "reaction": "2 H2O(g) + CH4(g) → COOH* + 3.5 H2(g)", "its_energy_eV": {"covered": {"rev-vdW-DF2": 1.4, "r²SCAN+rVV10": 1.46, "optB88-vdW": 1.37, "RPBE": 2.8, "range": "1.43 eV, 81% of their mean size (0.09 eV without RPBE)", "signs": "agree"}, "clean": {"rev-vdW-DF2": 1.01, "r²SCAN+rVV10": 1.11, "optB88-vdW": 0.96, "RPBE": 1.88}}, "rise_from_the_clean_face_eV": {"rev-vdW-DF2": 0.39, "r²SCAN+rVV10": 0.36, "optB88-vdW": 0.41, "RPBE": 0.93, "range": "0.57 eV, 109% of their mean size (0.05 eV without RPBE)", "signs": "agree"}, "in_rev-vdW-DF2": {"bonded": "O to 1 Ru; C to 1 Ru", "bonded_on_the_clean_face": "O to 1 Ru; C to 1 Ru", "bonds_to_the_slab_Å": {"O1–Ru(s)": [2.16], "C2–Ru(s)": [2.03]}, "own_bonds_Å": {"O1–C2": 1.28, "C2–O3": 1.36, "O3–H4": 0.98}, "bader_charge_e": -0.55, "bader_charges_e": {"O1": -1.13, "C2": 1.12, "O3": -1.08, "H4": 0.55}, "work_function_eV": {"the_layer_alone": 4.04, "with_it": 3.93}, "wavenumbers_cm-1": "118 181 224 260 350 468 634 674 1035 1215 1373 3474", "to_the_nearest_spectators_Å": ["O3–H(l) 2.10", "O1–H(l) 2.23", "C2–H(l) 2.29"], "structure_Å": "O1 0.00 0.00 2.01; C2 -1.26 0.09 1.84; O3 -1.95 0.32 3.00; H4 -1.30 0.35 3.73; Ru(s) 0.58 -0.20 -0.05; Ru(s) -2.08 -0.17 0.00; H(l) -3.96 -0.11 2.54; H(l) 1.23 1.79 2.54; H(l) -1.04 -2.05 2.64"}, "run_times": ["a search for a fragment's layers with the learned potential PET-MAD (124 atoms): 1,843 s on 16 vCPUs (AMD EPYC).", "anneals by molecular dynamics, and relaxations with a learned potential, and not DFT (94 atoms): 102 s on one shared H100.", "relaxations with a learned potential, and not DFT, 2 runs (94 to 98 atoms): 1 to 4 s each on one shared H100.", "rev-vdW-DF2 relaxation of a slab in our DFT code, 9 runs (94 to 98 atoms): 94 to 267 s each on 16 vCPUs (AMD EPYC, Intel Xeon).", "rev-vdW-DF2 single point on a slab in our DFT code, with a search for lower electronic states, 4 runs (94 to 98 atoms): 39 to 356 s each on 16 vCPUs (AMD EPYC, Intel Xeon).", "a search for a fragment's poses with the learned potential PET-MAD (68 atoms): 152 s on 16 vCPUs (AMD EPYC).", "a search for a fragment's poses among spectators with the learned potential PET-MAD (98 atoms): 425 s on 16 vCPUs (Intel Xeon).", "r²SCAN+rVV10 single point on a slab in our DFT code, with a search for lower electronic states, 2 runs (94 to 98 atoms): 156 to 462 s each on 16 vCPUs (AMD EPYC, Intel Xeon).", "optB88-vdW single point on a slab in our DFT code, with a search for lower electronic states, 2 runs (94 to 98 atoms): 59 to 66 s each on 16 vCPUs (AMD EPYC, Intel Xeon).", "RPBE single point on a slab in our DFT code, with a search for lower electronic states, 2 runs (94 to 98 atoms): 52 to 103 s each on 16 vCPUs (Intel Xeon).", "rev-vdW-DF2 force constants of an adsorbate by finite differences in our DFT code (98 atoms): 486 s on 16 vCPUs (AMD EPYC)."]}